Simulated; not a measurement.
{"formula": "AgNiIrF6", "space_group": "P-31c", "property": "shifts of the vibrations at Γ with pressure", "method": {"name": "harmonic modes at Γ, from force constants by displacements in r²SCAN+U, in cells with 2% less and more volume, with the shape and atoms relaxed, in the same magnetic order", "program": "The DFT code, with our own scripts for the modes and their slopes", "known_error": "We haven't tested a magnet's slopes against measurement, but in 14 insulators without moments, half of 62 measured slopes, all under 10 cm⁻¹ per GPa, were met within 0.4."}, "notes": ["A Grüneisen parameter is −d ln ν/d ln V, and a slope is that times the frequency over the bulk modulus, both at zero pressure and 0 K.", "Under 50 cm⁻¹ neither a Grüneisen parameter nor a slope counts as a value, since a small error in the forces can change them much.", "In our tests, two codes' Grüneisen parameters differed by up to 0.15 for lines above 170 cm⁻¹, and mostly by up to 0.4 for those from 90 to 150, and none under 90 was compared. For a line near 90 cm⁻¹ that pressure softens fast, they were −5.9 and −4.4.", "Polar modes are taken at their transverse frequencies.", "The values leave out spin–orbit coupling.", "The remaining notes are on the crystal's structure and ground state.", "In our tests on five chlorides and bromides, the gap in r²SCAN with a U was up to 1.5 eV too narrow. We have tested no fluoride, whose gap may be several eV too narrow.", "With spin–orbit coupling a gap in r²SCAN+U is usually too narrow, so it needn't be nearer the real one than the gap without.", "r²SCAN+U can choose the wrong magnetic order, or give one to a crystal that really has none."], "caution": "The crystal's structure or ground state is in some doubt; see the notes after the results.", "structure": {"cell": {"a": 5.334, "c": 10.361}, "sites": [["Ag", "2b", 0, 0, 0], ["Ni", "2c", "1/3", "2/3", 0.25], ["Ir", "2d", "2/3", "1/3", 0.25], ["F", "12i", -0.0001, 0.3557, 0.6482]], "relaxed_in": "r²SCAN+U (U = 2.4 eV on Ni)", "starting_structure": "a calculated one from the Alexandria database"}, "values": {"highest_mode_slope_cm-1_per_GPa": 4.9, "highest_mode_gruneisen_parameter": 0.47, "least_gruneisen_parameter_of_modes_from_50_cm-1": -1.3, "modes": [{"frequency_cm-1": 41, "symmetry": "Eg", "allowed_in": "Raman", "gruneisen_parameter": null, "slope_cm-1_per_GPa": null, "kinetic_energy_and_motion": "Ir 54%, F 31%, Ni 15%"}, {"frequency_cm-1": 58, "symmetry": "A2g", "allowed_in": "neither Raman nor infrared", "gruneisen_parameter": 0.2, "slope_cm-1_per_GPa": 0.2, "kinetic_energy_and_motion": "Ir 54%, F 36%"}, {"frequency_cm-1": 75, "symmetry": "Eu", "allowed_in": "infrared", "gruneisen_parameter": 3.3, "slope_cm-1_per_GPa": 4.9, "kinetic_energy_and_motion": "Ag 97%"}, {"frequency_cm-1": 89, "symmetry": "A2u", "allowed_in": "infrared", "gruneisen_parameter": -1.3, "slope_cm-1_per_GPa": -2.4, "kinetic_energy_and_motion": "Ag 58%, F 29%"}, {"frequency_cm-1": 90, "symmetry": "Eu", "allowed_in": "infrared", "gruneisen_parameter": 3.9, "slope_cm-1_per_GPa": 6.8, "kinetic_energy_and_motion": "Ag 76%"}, {"frequency_cm-1": 113, "symmetry": "A1u", "allowed_in": "neither Raman nor infrared", "gruneisen_parameter": 1.4, "slope_cm-1_per_GPa": 3.2, "kinetic_energy_and_motion": "Ag 99%"}, {"frequency_cm-1": 154, "symmetry": "A2g", "allowed_in": "neither Raman nor infrared", "gruneisen_parameter": -0.1, "slope_cm-1_per_GPa": -0.3, "kinetic_energy_and_motion": "Ni 63%, F 22%, Ir 15%"}, {"frequency_cm-1": 155, "symmetry": "Eu", "allowed_in": "infrared", "gruneisen_parameter": -0.4, "slope_cm-1_per_GPa": -1.1, "kinetic_energy_and_motion": "F 98%"}, {"frequency_cm-1": 158, "symmetry": "Eg", "allowed_in": "Raman", "gruneisen_parameter": -0.1, "slope_cm-1_per_GPa": -0.3, "kinetic_energy_and_motion": "F 99%"}, {"frequency_cm-1": 159, "symmetry": "A2u", "allowed_in": "infrared", "gruneisen_parameter": -0.1, "slope_cm-1_per_GPa": -0.3, "kinetic_energy_and_motion": "Ni 58%, F 19%, Ir 18%"}, {"frequency_cm-1": 181, "symmetry": "A2g", "allowed_in": "neither Raman nor infrared", "gruneisen_parameter": 0.84, "slope_cm-1_per_GPa": 3.0, "kinetic_energy_and_motion": "F 83%, Ir 16%"}, {"frequency_cm-1": 183, "symmetry": "A2u", "allowed_in": "infrared", "gruneisen_parameter": 1.61, "slope_cm-1_per_GPa": 5.8, "kinetic_energy_and_motion": "F 71%"}, {"frequency_cm-1": 191, "symmetry": "Eu", "allowed_in": "infrared", "gruneisen_parameter": -0.52, "slope_cm-1_per_GPa": -2.0, "kinetic_energy_and_motion": "F 87%"}, {"frequency_cm-1": 194, "symmetry": "Eg", "allowed_in": "Raman", "gruneisen_parameter": -0.22, "slope_cm-1_per_GPa": -0.9, "kinetic_energy_and_motion": "F 83%, Ni 17%"}, {"frequency_cm-1": 206, "symmetry": "A1u", "allowed_in": "neither Raman nor infrared", "gruneisen_parameter": -0.5, "slope_cm-1_per_GPa": -2.0, "kinetic_energy_and_motion": "F 100%"}, {"frequency_cm-1": 209, "symmetry": "A1g", "allowed_in": "Raman", "gruneisen_parameter": -0.27, "slope_cm-1_per_GPa": -1.1, "kinetic_energy_and_motion": "F 100%"}, {"frequency_cm-1": 226, "symmetry": "Eg", "allowed_in": "Raman", "gruneisen_parameter": 0.3, "slope_cm-1_per_GPa": 1.4, "kinetic_energy_and_motion": "Ni 40%, F 35%, Ir 25%"}, {"frequency_cm-1": 228, "symmetry": "Eu", "allowed_in": "infrared", "gruneisen_parameter": 0.46, "slope_cm-1_per_GPa": 2.1, "kinetic_energy_and_motion": "Ni 46%, F 27%, Ir 25%"}, {"frequency_cm-1": 308, "symmetry": "Eg", "allowed_in": "Raman", "gruneisen_parameter": 0.89, "slope_cm-1_per_GPa": 5.4, "kinetic_energy_and_motion": "F 99%; stretches Ni–F"}, {"frequency_cm-1": 316, "symmetry": "Eu", "allowed_in": "infrared", "gruneisen_parameter": 1.02, "slope_cm-1_per_GPa": 6.4, "kinetic_energy_and_motion": "F 98%; stretches Ni–F"}, {"frequency_cm-1": 348, "symmetry": "A2u", "allowed_in": "infrared", "gruneisen_parameter": 0.9, "slope_cm-1_per_GPa": 6.2, "kinetic_energy_and_motion": "F 76%, Ni 24%; stretches Ni–F"}, {"frequency_cm-1": 354, "symmetry": "A2g", "allowed_in": "neither Raman nor infrared", "gruneisen_parameter": 0.86, "slope_cm-1_per_GPa": 6.0, "kinetic_energy_and_motion": "F 77%, Ni 23%; stretches Ni–F"}, {"frequency_cm-1": 386, "symmetry": "Eg", "allowed_in": "Raman", "gruneisen_parameter": 0.89, "slope_cm-1_per_GPa": 6.8, "kinetic_energy_and_motion": "F 72%, Ni 27%; stretches Ni–F"}, {"frequency_cm-1": 392, "symmetry": "Eu", "allowed_in": "infrared", "gruneisen_parameter": 0.92, "slope_cm-1_per_GPa": 7.2, "kinetic_energy_and_motion": "F 73%, Ni 25%; stretches Ni–F"}, {"frequency_cm-1": 419, "symmetry": "A1u", "allowed_in": "neither Raman nor infrared", "gruneisen_parameter": 0.76, "slope_cm-1_per_GPa": 6.3, "kinetic_energy_and_motion": "F 99%; stretches Ni–F"}, {"frequency_cm-1": 420, "symmetry": "A1g", "allowed_in": "Raman", "gruneisen_parameter": 0.76, "slope_cm-1_per_GPa": 6.3, "kinetic_energy_and_motion": "F 100%; stretches Ni–F"}, {"frequency_cm-1": 461, "symmetry": "Eg", "allowed_in": "Raman", "gruneisen_parameter": 0.55, "slope_cm-1_per_GPa": 5.0, "kinetic_energy_and_motion": "F 81%, Ir 19%; stretches Ir–F"}, {"frequency_cm-1": 468, "symmetry": "Eu", "allowed_in": "infrared", "gruneisen_parameter": 0.64, "slope_cm-1_per_GPa": 5.9, "kinetic_energy_and_motion": "F 82%, Ir 18%; stretches Ir–F"}, {"frequency_cm-1": 481, "symmetry": "A2u", "allowed_in": "infrared", "gruneisen_parameter": 0.45, "slope_cm-1_per_GPa": 4.2, "kinetic_energy_and_motion": "F 81%, Ir 16%; stretches Ir–F"}, {"frequency_cm-1": 492, "symmetry": "Eg", "allowed_in": "Raman", "gruneisen_parameter": 0.46, "slope_cm-1_per_GPa": 4.4, "kinetic_energy_and_motion": "F 100%; stretches Ir–F"}, {"frequency_cm-1": 497, "symmetry": "Eu", "allowed_in": "infrared", "gruneisen_parameter": 0.52, "slope_cm-1_per_GPa": 5.1, "kinetic_energy_and_motion": "F 100%; stretches Ir–F"}, {"frequency_cm-1": 525, "symmetry": "A1g", "allowed_in": "Raman", "gruneisen_parameter": 0.41, "slope_cm-1_per_GPa": 4.3, "kinetic_energy_and_motion": "F 100%; stretches Ir–F"}, {"frequency_cm-1": 525, "symmetry": "A1u", "allowed_in": "neither Raman nor infrared", "gruneisen_parameter": 0.41, "slope_cm-1_per_GPa": 4.3, "kinetic_energy_and_motion": "F 100%; stretches Ir–F"}, {"frequency_cm-1": 528, "symmetry": "A2g", "allowed_in": "neither Raman nor infrared", "gruneisen_parameter": 0.47, "slope_cm-1_per_GPa": 4.9, "kinetic_energy_and_motion": "F 82%; stretches Ir–F"}], "bulk_modulus_GPa": 51, "percent_change_of_axes_for_1_percent_of_volume": {"a": 0.06, "c": 0.88}}, "ground_state": {"method": "r²SCAN+U", "program": "dft", "energy_above_hull_meV_per_atom": 51, "magnetic_order": "antiferromagnetic", "kind_of_order_is_decided_in_this_method": false}, "notes_on_the_results": {"notes": ["A separate calculation of its harmonic spectrum, by frozen waves, found no imaginary mode at its own wavevectors.", "The remaining notes are on the crystal's structure and ground state.", "The magnetic order is undecided, since the lowest states are too close to rank with confidence.", "The gap depends on the order: in r²SCAN+U and on the same k-points, another state, with a net moment of 2.0 μB per formula unit, has a gap that is 0.05 eV narrower."]}, "run_times": {"this_property": ["r²SCAN+U relaxation in a fixed cell, 5 runs (18 atoms, 196 k-points, spin-polarised): from 19 s (1 step) to 46 s (4 steps) on 16 vCPUs (AMD EPYC), summing to 2.6 min.", "r²SCAN+U finite-difference Γ-point phonons with their ground state, 3 runs (18 atoms, 75 k-points, spin-polarised): 4.9 to 6.7 min each on 16 vCPUs (Intel Xeon), summing to 18 min.", "Together these used 5.4 vCPU-hours."]}}